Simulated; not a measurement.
{"formula": "BaGd2Si3O10", "space_group": "P2_1/m", "property": "electric field gradients and quadrupole couplings", "method": {"name": "r²SCAN", "program": "dft", "known_error": "In our tests on 74 crystals, none a known magnet or with a U, 83 quadrupole couplings lay typically 10% from the measured ones, but small ones can be far off, and in four salts with nearly degenerate d orbitals Fe's Mössbauer splittings were mostly 1.6 to 3 times too large."}, "notes": ["The gradients are for atoms at rest. Vzz is the tensor's principal value of largest size. A coupling is the size of eQVzz/h, for the isotope's tabulated quadrupole moment Q (Stone, IAEA, INDC(NDS)-0833, 2021). A site's number counts its element's sites in the structure's order.", "Spin–orbit coupling is left out, which can move the gradients at and beside Gd. In our tests it moved some heavy elements' by next to nothing, and Bi's in Bi₂Se₃ by over half.", "The gradient at Gd is less sure than the known error says: in our tests on three metals, Gd's was 0.4 to 1.6 times the measured one.", "The gradients are those of the magnetic state, whose order, uneven filling of the orbitals or slight distortion can give a site a gradient or an asymmetry that the structure's symmetry forbids. Where it makes a site's atoms differ, the largest is given. An NQR line leaves out the hyperfine field of that order, which would split it.", "The remaining notes are on the crystal's structure and ground state.", "The gap in r²SCAN is typically 20 to 30% too narrow, by our tests.", "r²SCAN can choose the wrong magnetic order, or give one to a crystal that really has none."], "structure": {"cell": {"a": 5.451, "b": 12.248, "c": 6.94, "beta": 106.4}, "sites": [["Ba", "2e", 0.2361, 0.25, 0.4841], ["Gd", "4f", 0.1612, 0.5976, 0.1872], ["Si", "2e", 0.4148, 0.25, 0.0113], ["Si", "4f", 0.3047, 0.5638, 0.7146], ["O", "2e", 0.1243, 0.25, 0.8662], ["O", "2e", 0.6207, 0.25, 0.8839], ["O", "4f", 0.1027, 0.5538, 0.8492], ["O", "4f", 0.1684, 0.626, 0.5073], ["O", "4f", 0.4253, 0.0531, 0.6878], ["O", "4f", 0.4505, 0.1428, 0.1593]], "relaxed_in": "r²SCAN", "starting_structure": "a measured one from the Crystallography Open Database"}, "values": {"sites": {"Ba": {"Vzz_1e21_V_per_m2": 8.73, "asymmetry": 0.19, "isotope": "137Ba", "quadrupole_coupling_size_MHz": 49.8, "highest_NQR_line_MHz": 25.1}, "Gd": {"Vzz_1e21_V_per_m2": 11.9, "asymmetry": 0.59, "isotope": "155Gd", "quadrupole_coupling_size_MHz": 367, "highest_NQR_line_MHz": 194}, "Si1": {"Vzz_1e21_V_per_m2": 1.84, "asymmetry": 0.7}, "Si2": {"Vzz_1e21_V_per_m2": 3.26, "asymmetry": 0.63}, "O1": {"Vzz_1e21_V_per_m2": 4.56, "asymmetry": 0.12, "Vzz_axis": "towards a neighbouring Si", "isotope": "17O", "quadrupole_coupling_size_MHz": 2.82, "highest_NQR_line_MHz": 0.845}, "O2": {"Vzz_1e21_V_per_m2": 5.06, "asymmetry": 0.06, "Vzz_axis": "towards a neighbouring Si", "isotope": "17O", "quadrupole_coupling_size_MHz": 3.13, "highest_NQR_line_MHz": 0.939}, "O3": {"Vzz_1e21_V_per_m2": 4.34, "asymmetry": 0.02, "Vzz_axis": "towards a neighbouring Si", "isotope": "17O", "quadrupole_coupling_size_MHz": 2.68, "highest_NQR_line_MHz": 0.805}, "O4": {"Vzz_1e21_V_per_m2": 4.21, "asymmetry": 0.11, "Vzz_axis": "towards a neighbouring Si", "isotope": "17O", "quadrupole_coupling_size_MHz": 2.61, "highest_NQR_line_MHz": 0.78}, "O5": {"Vzz_1e21_V_per_m2": 4.49, "asymmetry": 0.33, "Vzz_axis": "towards a neighbouring Si", "isotope": "17O", "quadrupole_coupling_size_MHz": 2.78, "highest_NQR_line_MHz": 0.817}, "O6": {"Vzz_1e21_V_per_m2": 7.79, "asymmetry": 0.4, "Vzz_axis": "at 21° to its shortest bond (to Si)", "isotope": "17O", "quadrupole_coupling_size_MHz": 4.82, "highest_NQR_line_MHz": 1.4}}}, "ground_state": {"method": "r²SCAN", "program": "dft", "energy_above_hull_meV_per_atom": 4, "magnetic_order": "antiferromagnetic"}, "notes_on_the_results": {"notes": ["By Löwdin's projections, O1's p orbital along the axis of Vzz holds 1.63 electrons, and the two across it 1.74 each on average; O2's p orbital along the axis of Vzz holds 1.62 electrons, and the two across it 1.74 each on average; O6's p orbital along the axis of Vzz holds 1.59 electrons, and the two across it 1.80 each on average. These counts move charge from anions to cations, so they compare only between sites with like neighbours, and to about 0.03 electron. In our tests such counts followed large changes of a gradient, but not always those of about 10%."]}, "run_times": {"this_property": ["r²SCAN single point with electric field gradients (32 atoms, 80 k-points, spin-polarised): 81 s on 16 vCPUs (AMD EPYC).", "r²SCAN single point (32 atoms, 80 k-points, spin-polarised): 2.3 min on 16 vCPUs (AMD EPYC).", "Together these used 58 vCPU-minutes."]}}